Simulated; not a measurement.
{"formula": "SrAgSn4", "space_group": "P2_1/m", "property": "Mössbauer parameters", "of": {"nucleus": "119Sn"}, "method": {"name": "r²SCAN", "program": "dft", "known_error": "In our tests its isomer shifts missed 27 measured ones by 0.12 mm/s on average, and its splittings were typically a quarter off, and too large for tin(II)."}, "notes": ["The parameters are for atoms at rest. Velocities are for the γ ray of 23.87 keV. The splitting has the sign of eQVzz, for the excited level's tabulated quadrupole moment Q of −132 mb (Stone, IAEA, INDC(NDS)-0833, 2021). A site's number counts its element's sites in the structure's order.", "The isomer shift is against CaSnO₃ or SnO₂, from the density at the nucleus by a straight line that is fitted to the measured shifts of 27 sites. How well it ranks similar crystals hasn't been tested.", "Spin–orbit coupling is left out, which can move the gradients at and beside Sn. In our tests it moved some heavy elements' by next to nothing, and Bi's in Bi₂Se₃ by over half.", "The remaining notes are on the crystal's structure and ground state.", "r²SCAN puts grey tin, the reference for Sn, about 0.1 eV per atom too far below white tin, the metal (against the real difference in Mehl et al., arXiv:2010.07168). So a metal's formation energy can be about 0.1 eV too high for each Sn atom, as our fit to measured intermetallics also finds, with a wide scatter. That changes its energy above the hull only where elemental Sn is a competing phase."], "structure": {"cell": {"a": 4.784, "b": 7.285, "c": 9.698, "beta": 103.57}, "sites": [["Sr", "2e", 0.3837, 0.25, 0.7634], ["Ag", "2e", 0.7087, 0.25, 0.4325], ["Sn", "2a", 0, 0, 0], ["Sn", "2e", 0.5628, 0.25, 0.1295], ["Sn", "4f", 0.1769, 0.0442, 0.3634]], "relaxed_in": "r²SCAN", "starting_structure": "a calculated one from the Alexandria database"}, "values": {"sites": {"Sn1": {"isomer_shift_mm_per_s": 2.68, "quadrupole_splitting_mm_per_s": -0.75, "Vzz_1e21_V_per_m2": 8.39, "asymmetry": 0.68, "Vzz_axis": "at 49° to its shortest bond (to Sn)"}, "Sn2": {"isomer_shift_mm_per_s": 2.73, "quadrupole_splitting_mm_per_s": -0.66, "Vzz_1e21_V_per_m2": 7.9, "asymmetry": 0.16, "Vzz_axis": "along a"}, "Sn3": {"isomer_shift_mm_per_s": 2.46, "quadrupole_splitting_mm_per_s": -0.63, "Vzz_1e21_V_per_m2": 7.14, "asymmetry": 0.62, "Vzz_axis": "at 35° to its shortest bond (to Ag)"}}, "mean_isomer_shift_mm_per_s": 2.58}, "ground_state": {"method": "r²SCAN", "program": "dft", "energy_above_hull_meV_per_atom": 117, "magnetic_order": "none"}, "notes_on_the_results": {"notes": ["By Löwdin's projections, Sn1's valence shell holds 1.59 s and 2.45 p electrons, of which the p orbital along the axis of Vzz holds 0.73 electrons, and the two across it 0.86 each on average; Sn2's valence shell holds 1.62 s and 2.46 p electrons, of which the p orbital along the axis of Vzz holds 0.73 electrons, and the two across it 0.86 each on average; Sn3's valence shell holds 1.56 s and 2.72 p electrons, of which the p orbital along the axis of Vzz holds 0.84 electrons, and the two across it 0.94 each on average. These counts move charge from anions to cations, so they compare only between sites with like neighbours, and to about 0.03 electron. In our tests an imbalance of under 0.2 electron followed the gradient poorly. In a few test crystals an s electron was worth about +3.6 mm/s of shift, and a p electron −0.4."]}, "run_times": {"this_property": ["r²SCAN single point with electric field gradients, 2 runs (12 atoms): 36 s (288 k-points) and 54 s (616 k-points) on 16 vCPUs (Intel Xeon).", "r²SCAN single point (12 atoms, 300 k-points): 41 s on 16 vCPUs (Intel Xeon).", "Together these used 35 vCPU-minutes."]}}